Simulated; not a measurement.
{"formula": "BN", "space_group": "R3m", "property": "band gap", "method": {"name": "HSE06, without phonons or spin–orbit coupling, but for the values that name the coupling", "program": "dft"}, "notes": ["HSE06's band edges were sought on its k-mesh, at points where the ground state's bands lie at or near their edges, and where its own levels pointed to a narrower gap. So a place that symmetry doesn't fix is usually taken from those bands, and is only rough.", "Coordinates of k are in the reciprocal axes of the conventional cell."], "structure": {"cell": {"a": 2.5, "c": 9.759}, "sites": [["B", "3a", 0, 0, 0], ["N", "3a", 0, 0, 0.333]], "relaxed_in": "r²SCAN+rVV10", "starting_structure": "a calculated one from the Materials Project"}, "values": {"band_gap_eV": 5.4, "gap_type": "indirect", "valence_top_at": "near k = (0.31, 0.31, 0)", "conduction_bottom_at": "zone-boundary point k = (0, 0.5, 1)", "least_direct_gap_eV": 6.11, "least_direct_gap_at": "near k = (0.33, 0.33, 0)", "band_gap_with_spin_orbit_eV": 5.4}, "measured": ["Measured: optical gap 5.95 eV (3-layer polytype, 8 K, micro-photoluminescence).", "Measured on BN (hexagonal (layered), P63/mmc): smallest direct gap 6.42 eV (film, 300 K, photocurrent excitation spectroscopy).", "Measured on BN (hexagonal (h-BN), P63/mmc): smallest direct gap 6.4 eV (film, 300 K, photocurrent spectroscopy)."], "ground_state": {"method": "r²SCAN+rVV10", "program": "dft", "energy_above_hull_meV_per_atom": 0, "band_gap_eV": 4.61, "magnetic_order": "none"}, "notes_on_the_results": {"notes": ["Spin–orbit coupling doesn't change the gap in r²SCAN on this structure, and so is taken not to change HSE06's."], "on_the_method": {"known_error": "In our tests on crystals other than halides to which it gave 4 to 6 eV, HSE06 missed 14 measured band gaps by 0.4 eV on average, nearly always too narrow, and 28 edges of absorption by as much, either way."}}, "run_times": {"this_property": ["HSE06 single point with band energies (2 atoms, 320 k-points, bands at 6 k-points): 5 s on 16 vCPUs (AMD EPYC).", "r²SCAN single point, 2 runs (2 atoms): 5 s (675 k-points) and 6 s (2,560 k-points) on 4 vCPUs (AMD EPYC).", "r²SCAN single point with band energies, 3 runs (2 atoms, 675 k-points): from 4 s to 5 s (both of those: bands at 30 k-points) on 4 vCPUs (AMD EPYC), summing to 14 s.", "r²SCAN+SOC single point with band energies (2 atoms, 675 k-points, with a search for the band edges over many further k-points): 7 s on 4 vCPUs (AMD EPYC).", "Together these used 3.5 vCPU-minutes.", "Of these, the runs added for a study of the band edges with spin–orbit coupling (methods run: r²SCAN, r²SCAN+SOC) used 2.1 vCPU-minutes.", "A calculation may also rest on runs that weren't added for it."]}}